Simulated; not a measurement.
{"molecule": "ZrH4", "what": "The cross section and rate for the ionisation of zirconium tetrahydride by electrons, with its polarisability, in the gas", "formula": "H4Zr", "about": "Each species is calculated as one molecule in vacuum, in its lowest form found. Molecules are chosen to fill series, and some have never been made.", "series": ["The ions of MH4, in the gas", "The ions of ZrH3X, in the gas", "The ions of ZrX4, in the gas", "The ions of ZrHₙ, in the gas", "The ions of ZrH₄₋ₙ(vinyl)ₙ, in the gas", "The ions of ZrH₄₋ₙFₙ, in the gas", "The ions of ZrH₄₋ₙClₙ, in the gas", "The ions of ZrH₄₋ₙ(NHMe)ₙ, in the gas", "The ions of ZrH₄₋ₙ(SH)ₙ, in the gas"], "method": {"structure": "The lowest form found of the neutral, a singlet, from starts that the learned potential OrbMol-v2 proposed. It was relaxed in ωB97X-D3(BJ), in PySCF.", "cross_section": "The binary-encounter-Bethe (BEB) model of Kim and Rudd (Phys. Rev. A 50, 3954), a formula with no fitted constant, on the binding and kinetic energies of Hartree–Fock orbitals from PySCF 2.15.1. Those are in def2-TZVP. The level with the largest share (100%) of the orbital that ωB97X-D3(BJ)'s ion lacks is moved to ωB97M-V's vertical ionisation energy, as is any that lies above that, and the others keep Hartree–Fock's energies, which are often too deep. The rates depend strongly on those levels, so they're rougher than the peak. It's the total over all the ions that a collision gives, but leaves out excitation followed by autoionisation. Orbitals of like energies are listed together. Atoms beyond Ne have that basis uncontracted, and SBKJC core potentials, after Huo and Kim (Chem. Phys. Lett. 319, 576). Ionisation from those cores is left out.", "on_G₀W₀'s_levels": "The same sum, on ωB97X-D3(BJ)'s orbitals in that basis, with their binding energies from PySCF's G₀W₀ (density-fitted, by analytic continuation), and with no level moved. Each estimates a band of the photoelectron spectrum, without spin–orbit coupling, though beyond about 20 eV a real band often breaks up into satellites. Levels that DFT puts deeper than 40 eV only keep DFT's energies, and are marked so. A level's make-up is Löwdin's, in the free atoms' orbitals.", "dipole_and_polarisability": "ωB97M-V without its VV10 term, in PySCF, with all electrons in x2c-TZVPPall and diffuse functions. The polarisability is the electronic part alone, from the dipole in small static fields."}, "checks_against_measurements": ["On 1 measured peak cross section of a transition metal's compound, BEB on Hartree–Fock's levels is off by 0.30 Å² (2.0%), but that is too few to judge. BEB on G₀W₀'s levels is off by 9.7%.", "The rates, and the cross sections away from the peak, aren't checked.", "On 23 measured first photoelectron bands of transition metals' compounds (mostly closed shells), G₀W₀ is off by a mean of 0.25 eV (2.6%) and at most 0.7 eV, which passes the limit of 5% that was set beforehand. Their deeper levels aren't checked.", "On 16 measured polarisabilities (of hydrides, halides, three metallocenes and OsO4), ωB97M-V is off by a mean of 0.31 Å³ (3.6%), which passes the limit of 6% that was set beforehand, as do its trends. It had no case like this one, so this counts as unchecked."], "vertical_ionisation_energy_eV": {"ωB97M-V": 10.98, "PBE0-D3(BJ)": 10.7, "r²SCAN-D4": 10.56, "B2GP-PLYP-D3(BJ)": 10.98, "CCSD(T)": 11.02}, "Hartree–Fock_orbitals_[binding_eV,kinetic_eV,electrons]": [[11.8, 19.9, 6, "moved to the ionisation energy"], [12.5, 12.7, 2], [42.4, 41.2, 6], [69.9, 27.9, 2]], "BEB_cross_section_Å²": {"12 eV": 0.411, "15 eV": 1.91, "20 eV": 3.92, "30 eV": 5.99, "50 eV": 7.04, "70 eV": 7.03, "100 eV": 6.55, "200 eV": 4.92, "500 eV": 2.78, "1000 eV": 1.66}, "its_peak": {"eV": 58, "Å²": 7.1}, "BEB_rate_coefficient_for_Maxwellian_electrons_m³_per_s": {"kT = 2 eV": {"value": 2.6e-16, "with_the_methods'_highest_and_lowest_ionisation_energies": [2.6e-16, 3.4e-16]}, "kT = 3 eV": {"value": 2.2e-15, "with_the_methods'_highest_and_lowest_ionisation_energies": [2.2e-15, 2.6e-15]}, "kT = 5 eV": {"value": 1.4e-14, "with_the_methods'_highest_and_lowest_ionisation_energies": [1.3e-14, 1.5e-14]}, "kT = 10 eV": {"value": 6.2e-14, "with_the_methods'_highest_and_lowest_ionisation_energies": [6.2e-14, 6.8e-14]}}, "on_G₀W₀'s_levels": {"G₀W₀_levels_[binding_eV,kinetic_eV,electrons,make-up]": [[11.1, 21.1, 6, "63% H 1s, 33% Zr 4d"], [11.8, 12.7, 2, "62% H 1s, 36% Zr 5s"], [38.0, 41.1, 6, "98% Zr 4p"], [61.7, 28.0, 2, "97% Zr 4s", "DFT's"]], "BEB_cross_section_Å²": {"12 eV": 0.361, "15 eV": 1.91, "20 eV": 3.9, "30 eV": 5.95, "50 eV": 7.08, "70 eV": 7.11, "100 eV": 6.66, "200 eV": 5.02, "500 eV": 2.85, "1000 eV": 1.7}, "its_peak": {"eV": 60, "Å²": 7.16}, "BEB_rate_coefficient_for_Maxwellian_electrons_m³_per_s": {"kT = 2 eV": 2.6e-16, "kT = 3 eV": 2.2e-15, "kT = 5 eV": 1.4e-14, "kT = 10 eV": 6.2e-14}, "agreement": "Its first level, at 11.11 eV, is 1% above ωB97M-V's vertical ionisation energy without its spin–orbit shift. Its peak is 1% above that on Hartree–Fock's levels, and its rate at kT = 3 eV is 1% below theirs."}, "in_ωB97M-V": {"dipole_moment_D": 0.0, "mean_polarisability_Å³": 7.71}, "atoms_in_ωB97X-D3(BJ)_Å": "Zr 0.000 0.000 0.000; H 1.347 -1.007 -0.759; H 0.553 1.754 0.150; H -0.397 -0.665 1.674; H -1.504 -0.081 -1.066", "run_times": ["ωB97X-D3(BJ) relaxations of a neutral species, with its vibrations, and its single points in four functionals and with spin–orbit coupling, and its ions at that structure, its Hartree–Fock orbitals and its dipole in small fields, in PySCF (5 atoms): 107 s on 4 vCPUs (Intel Xeon).", "ωB97X-D3(BJ) single points of a neutral and its cation, with the neutral's Hartree–Fock orbitals and G0W0 levels, in PySCF (5 atoms): 19 s on 4 vCPUs (Intel Xeon)."]}